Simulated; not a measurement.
{"formula": "Sr2Cu3AgGe4", "space_group": "P-4m2", "property": "optical response and colour of a metal", "method": {"name": "r²SCAN", "program": "dft", "known_error": "In our tests on 21 metals, its reflectance near 633 nm missed the measured one by 4 percentage points in the median, but by 19 to 28 in copper, TiN and AuAl₂, and in an earlier test by 38 in VN."}, "notes": ["The spectrum is that of independent particles, without local fields or spin–orbit coupling. The free electrons' damping isn't calculated, but taken as 0.1 eV. The transitions between bands are smeared by 0.1 eV, and their lifetimes, which would smooth peaks and dips, are left out.", "A reflectance is a flat surface's at normal incidence, and the colour is that of its mirror reflection in daylight. They and ε are means over polarisations. The film is free-standing and has that mean ε, and the sunlight is AM1.5G. The sphere is far smaller than the wavelength, and a value for a range is a mean over photon energy. The dip is the lowest clear local minimum from 390 to 750 nm, and its place is only rough.", "r²SCAN puts the filled d bands of Cu too high, so any transitions from them begin too low, in a true metal by some tenths of an eV.", "The lowest plasmon is taken as the first energy at which ε₁ rises through zero with an ε₂ under 2, or under 5 if that zero is sharp. The strongest peak of energy loss can lie far higher. Over 8 eV ε₁ often grazes zero, so the plasmon can be many eV wide, and another zero could have counted. Its energy hasn't been tested against measurement."], "values": {"unscreened_plasma_energy_of_free_electrons_eV": 5.6, "least_unscreened_plasma_energy_over_polarisations_eV": 4.82, "polarisation_of_plasmon_and_onset": "across c", "lowest_plasmon_eV": 13.26, "interband_onset_eV": null, "reflectance_percent": {"450 nm": 28, "550 nm": 62, "633 nm": 69, "650 nm": 71}, "permittivity_at_633_nm": {"ε1": -9.7, "ε2": 8.5}, "dip_in_reflectance": {"wavelength_nm": 440, "reflectance_percent": 24}, "interband_ε2": {"0.5 eV": 60, "0.75 eV": 33, "1 eV": 28, "1.25 eV": 24, "1.5 eV": 16, "2 eV": 7.9, "3 eV": 6.8, "5 eV": 7.0}, "plasmonic_quality_−ε1/ε2_at_633_nm": 1.1, "colour_CIELAB": {"L*": 82, "a*": -3, "b*": 33, "C*": 33}, "sunlight_absorbed_by_an_opaque_piece_percent": 34, "daylight_through_a_10_nm_film_percent": 50, "width_of_hyperbolic_range_eV": 0.0, "absorption_of_a_small_sphere_in_water_um2_per_um3": {"400 to 700 nm": 31, "700 to 1350 nm": 4.5}, "mean_interband_ε2_from_800_to_2500_nm": 30}, "structure": {"cell": {"a": 4.309, "c": 10.329}, "sites": [["Sr", "2g", 0, 0.5, 0.252], ["Cu", "1a", 0, 0, 0], ["Cu", "2g", 0, 0.5, 0.6239], ["Ag", "1b", 0.5, 0.5, 0], ["Ge", "1c", 0.5, 0.5, 0.5], ["Ge", "1d", 0, 0, 0.5], ["Ge", "2g", 0, 0.5, 0.8623]], "relaxed_in": "r²SCAN", "starting_structure": "a calculated one from the Alexandria database"}, "ground_state": {"method": "r²SCAN", "program": "dft", "energy_above_hull_meV_per_atom": 63, "magnetic_order": "none"}, "notes_on_the_results": {"notes": ["The free electrons' plasma energy is 5.60 eV (5.9 across c and 4.8 along c). The plasmon is given for light polarised across c, where the crystal conducts best. That polarisation's ε₁ first rises through zero at 2.76 eV, but with an ε₂ of 4.7 that is too damped to count as a plasmon. With such a loss a zero counts only if its width is under a fifth of its energy, and this one's width is 0.61 eV. The lowest zero that is sharp, or has little loss, is the plasmon at 13.26 eV.", "Up to 8 eV, the mean ε₂ of the transitions between bands has a local peak of 10 at 3.8 eV. For light polarised across c, the ε₂ of the transitions between bands is already over 1 at 0.3 eV, the lowest energy that is looked at, so no onset is given. A clear window, in which it stays under 1 just above the plasmon, is looked for only where the plasmon lies under 5 eV.", "At 633 nm, depending on the polarisation, it reflects 70% across c and 67% along c, a contrast of 3 points.", "Between 0.5 and 5 eV, a small sphere of it in water absorbs with its most prominent peak at 2.48 eV, where its cross-section for each volume is 53 μm² per μm³ and ε is −3.5 + 4.9i for the polarisation that absorbs most. By 5 eV that cross-section has risen further, to 73. The sphere's plasmon needs ε₁ near −3.5 and a small ε₂.", "From 4.41 eV to 4.67 eV, ε₁ is negative for one polarisation and positive for another, and that is the widest of several such stretches. But to count as hyperbolic it has to be larger in size than ε₂ in both, and no such range is 0.05 eV wide. Within that stretch it comes nearest at 4.56 eV, where ε is −1.7 + 8.2i across c and 0.65 + 8.0i along c."]}, "run_times": {"this_property": ["r²SCAN single point with independent-particle optics (10 atoms, 294 k-points, 147-point k-mesh for the optics, 144 bands, k·p interpolation between the k-points): 88 s on 4 vCPUs (AMD EPYC)."]}}